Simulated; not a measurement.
{"formula": "Ti4Pd", "space_group": "I4/mmm", "property": "magnetic ground state among collinear orders", "method": {"name": "r²SCAN", "program": "dft", "known_error": "On metals with no moment on V to Ni or in an f shell in our tests, it told rightly whether a magnet has a net moment or is an antiferromagnet in 4 of 7, gave moments to 7 of 18 that have no magnetic order, and made weak magnets' moments several times too large. Its competing phases and elements may have used any of our builds. Put on one zero, their energies agreed within 0.13 meV per atom in nine of ten, but about one magnetic run in fifty ended in another state."}, "notes": ["The moments are spins alone, and a site's is that within a sphere whose radius is about 0.4 of its atom's shortest bond.", "A label such as Ti1 counts that element's sites, in the structure's order.", "r²SCAN can give a metal moments that are too large, or that the real one lacks, and can choose the wrong order."], "caution": "Some of these results are doubtful; see the notes after them.", "values": {"magnetic_order": "antiferromagnetic", "kind_of_order_is_decided_in_this_method": true, "net_moment_μB_per_formula_unit": 0.0, "site_moments_μB": {"Ti1": [0.81, -0.81], "Ti2": [0.05, -0.05]}, "list_of_orders": [{"order": "the ground state's order (spins opposed in half of the Ti1–Ti1 pairs at 2.83 Å, all at 3.17 Å and none at 6.51 Å)", "energy_meV_per_magnetic_atom": -40}, {"order": "spins opposed in half of the Ti1–Ti1 pairs at 2.83 Å, all at 3.17 Å and all at 6.51 Å", "energy_meV_per_magnetic_atom": -38}, {"order": "parallel spins (0.6 μB on Ti)", "energy_meV_per_magnetic_atom": 0}, {"order": "spins opposed in none of the Ti1–Ti1 pairs at 2.83 Å, none at 3.17 Å and all at 6.51 Å (0.6 μB on Ti)", "energy_meV_per_magnetic_atom": 2.3}]}, "structure": {"cell": {"a": 3.168, "c": 16.468}, "sites": [["Ti", "4e", 0, 0, 0.1977], ["Ti", "4e", 0, 0, 0.4031], ["Pd", "2a", 0, 0, 0]], "relaxed_in": "r²SCAN", "starting_structure": "a calculated one from the Materials Project"}, "ground_state": {"method": "r²SCAN", "program": "dft", "energy_above_hull_meV_per_atom": 39}, "notes_on_the_results": {"notes": ["By their coarse meshes of k-points, the list's energies can be several meV off.", "The crystal's relaxation moved far from the starting structure.", "Spins are opposed in half of the Ti1–Ti1 pairs at 2.83 Å and in all at 3.17 Å. The spins form alternating (110) layers, 2.2 Å apart.", "This is the lowest state found from 21 collinear starts. The list's distances and energies, per magnetic atom, are from rougher runs with fewer k-points, on one structure close to the final one. With the two compared states relaxed and with the full k-points, this state lies 30 meV per magnetic atom below parallel spins. The list leaves out further states, from +8.3 up. The atoms that count as magnetic here are half of the Ti.", "In its magnetic order, a distortion strains the crystal by up to 0.7%, which is averaged out in the structure that is given."]}}